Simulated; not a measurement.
{"formula": "Nb14RuIr", "space_group": "Cmmm", "property": "Mössbauer parameters", "of": {"nucleus": "193Ir"}, "method": {"name": "r²SCAN", "program": "dft", "known_error": "These runs use's own PAW data, which differ from the ground state's."}, "notes": ["Spin–orbit coupling is left out, which can move the gradients at and beside Ir. In our tests it moved some heavy elements' by next to nothing, and Bi's in Bi₂Se₃ by over half."], "structure": {"cell": {"a": 6.504, "b": 9.295, "c": 9.198}, "sites": [["Nb", "2a", 0, 0, 0], ["Nb", "2b", 0.5, 0, 0], ["Nb", "4e", 0.25, 0.25, 0], ["Nb", "4f", 0.25, 0.25, 0.5], ["Nb", "8n", 0, 0.2494, 0.2547], ["Nb", "8o", 0.2521, 0, 0.2588], ["Ru", "2c", 0.5, 0, 0.5], ["Ir", "2d", 0, 0, 0.5]], "relaxed_in": "r²SCAN", "starting_structure": "a calculated one from the Alexandria database"}, "values": {"sites": {"Ir": {"isomer_shift_mm_per_s": 1.5, "quadrupole_splitting_mm_per_s": 3.15, "Vzz_1e21_V_per_m2": 20.0, "asymmetry": 0.38, "Vzz_axis": "along a"}}}, "ground_state": {"method": "r²SCAN", "program": "dft", "energy_above_hull_meV_per_atom": 22, "magnetic_order": "none"}, "notes_on_the_results": {"notes": ["The parameters are for atoms at rest. Velocities are for the γ ray of 73 keV. The splitting has the sign of eQVzz, for the ground level's tabulated quadrupole moment Q of +751 mb (Stone, IAEA, INDC(NDS)-0833, 2021).", "By Löwdin's projections in the DFT code, Ir's d orbitals hold 7.84 electrons, and dxy + dx²−y² − (dxz + dyz)/2 − dz² is +0.03, with z along the axis of Vzz. These counts move charge from anions to cations, so they compare only between sites with like neighbours, and to about 0.03 electron. A positive imbalance makes Vzz more positive, but uneven p orbitals, which aren't counted, often outweigh it.", "The isomer shift is against Ir metal, from the density at the nucleus by a straight line that is fitted to the measured shifts of 7 sites. So few sites make the known error itself unsure, and five of them are complex ions, which we calculated in salts of our own choice."]}, "run_times": {"this_property": ["r²SCAN single point with electric field gradients (16 atoms, 847 k-points): 2.1 min on 4 vCPUs (Intel Xeon).", "r²SCAN single point with electric field gradients on a coarser k-mesh as a check (16 atoms, 400 k-points): 1.8 min on 4 vCPUs (Intel Xeon).", "r²SCAN single point (16 atoms, 800 k-points): 36 s on 16 vCPUs (AMD EPYC).", "Together these used 25 vCPU-minutes."]}}